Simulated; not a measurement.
{"formula": "YbRhAl", "space_group": "Pnma", "property": "plasma frequency and Fermi velocity", "method": {"name": "r²SCAN", "program": "The DFT code and BoltzTraP2 26.3.1", "known_error": "In our tests on 28 metals, its plasma frequencies missed the measured ones by 13% in the median and were mostly too high, most of all in the magnets Fe and FeSn, at 1.7 and 2.6 times the measured."}, "notes": ["BoltzTraP2 interpolated the bands from 2790 irreducible k-points. The sums over the Fermi surface are at 300 K, without spin–orbit coupling. The plasma frequency is Drude's, unscreened. All electrons are taken to have one mean free path λ, which isn't calculated. Correlations that make electrons heavier are left out.", "The remaining notes are on the crystal's structure and ground state.", "r²SCAN binds trivalent Yb too weakly, by about 0.6 eV for each Yb atom beyond its usual error, and divalent YbCl₂ by 0.4, in our tests against measurement. It also puts Yb's filled 4f levels too high, which narrows the gap of a compound of divalent Yb or closes it."], "caution": "The crystal's structure or ground state is in some doubt; see the notes after the results.", "values": {"plasma_frequency_eV": 3.25, "rms_fermi_velocity_1e5_m_per_s": 2.99, "resistivity_times_mean_free_path_1e-16_ohm_m2": 15.0, "lowest_plasma_frequency_eV": 2.7, "highest_plasma_frequency_eV": 3.77, "resistivity_times_mean_free_path_along_best_axis_1e-16_ohm_m2": 11.2, "resistivity_times_mean_free_path_along_worst_axis_1e-16_ohm_m2": 21.1}, "structure": {"cell": {"a": 6.941, "b": 4.089, "c": 7.892}, "sites": [["Yb", "4c", 0.0292, 0.25, 0.1765], ["Rh", "4c", 0.2771, 0.25, 0.8759], ["Al", "4c", 0.1384, 0.25, 0.5591]], "relaxed_in": "r²SCAN", "starting_structure": "a measured one from the Crystallography Open Database"}, "ground_state": {"method": "r²SCAN", "program": "dft", "energy_above_hull_meV_per_atom": 0, "magnetic_order": "none"}, "notes_on_the_results": {"notes": ["The plasma frequency is 3.77 eV along b, 3.20 along a and 2.70 along c, with a root mean square of 3.25. On their own k-mesh, these sums have 0.84 states per eV and atom at the Fermi level.", "The resistivity times λ is 11.2 × 10⁻¹⁶ Ω m² along b, 15.9 along a and 21.1 along c, with a harmonic mean of 15.0.", "The remaining notes are on the crystal's structure and ground state.", "Learned potentials relaxed some other structures of this formula and put them higher, and DFT didn't calculate them, so one may still be lower.", "Spin–orbit coupling takes the ground state's density of states at the Fermi level from 0.87 to 1.61 per eV per atom. So large a change may come from a sharp peak, and is then unreliable."]}, "run_times": {"this_property": ["r²SCAN single point with band energies, 13 runs (12 atoms, 224 k-points): from 14 s (bands at 69 k-points) to 69 s (bands at 698 k-points) on 16 vCPUs (AMD EPYC), summing to 9.7 min.", "BoltzTraP2, band interpolation and Boltzmann transport, 5 runs (12 atoms, 35 bands): from 10 s (69 irreducible k-points) to 72 s (2,790 irreducible k-points) on 4 vCPUs (AMD EPYC), summing to 2.1 min.", "Together these used 2.7 vCPU-hours."]}}